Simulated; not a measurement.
{"material": "amorphous Al₀.₉Ba₀.₁O₁.₀₅N₀.₂₆ on 4H-SiC", "family": "amorphous insulators on GaN and silicon carbide", "design": {"channel": "4H-SiC", "host": "Al", "guest": "Ba", "share": 0.1, "nitrogen": 0.2}, "what": "one cell of amorphous Al₀.₉Ba₀.₁O₁.₀₅N₀.₂₆", "formula": "Al48Ba5N14O56", "method": "Quenched from the melt with the learned potential PET-MAD, which also gave the vibrations, and relaxed with its cell in r²SCAN (our DFT code). The gap with vibrations is from one snapshot, so its difference from the gap at rest is noisy. A gap is at Γ. It passes over one filled level for every 20 anions, and up to as many empty ones that are spread over fewer than ten atoms. Our DFT code is version 0.2.0, and VASP is version 6.6.1, in our patched build r10. PET-MAD gives forces in two ways, as the gradient of its energy and by a quicker direct prediction, which needn't agree with it. This cell was quenched with the gradient, and the glasses in the method's own check against measurements with the direct forces. The optical permittivity is from r²SCAN in VASP.", "check_against_measurements": {"summary": "Barriers for holes were compared with 18 photoemission values from three groups, mostly of simple oxides on GaN. A change of insulator within one group's values was 0.63 eV off, against 1.03 eV for predicting no change, but among the metal oxides alone it was hardly better than predicting no change. Barriers for electrons failed the same check (1.6 eV off, no better than no change), and oxynitrides, the interface's own dipole and the other properties are unchecked.", "properties": {"barrier for holes": {"bar": "missed, with an error in a change of 0.63 eV, where 0.5 was allowed and predicting no change gives 1.03", "least_change_taken_as_resolved": "0.65 eV"}}, "failed": {"barrier for electrons": "an error in a change of 1.63 eV, against a bar of 0.50 and 1.60 for predicting no change"}}, "known_limit": "Against 12 measured cases on GaN and SiC, ten of this method's conduction edges were within about 0.8 eV, as often high as low. MgO's was about 3 eV too low, and that of an oxide of Al and Ti 1.5 eV too high. So a change in the barrier for electrons between insulators was no better than predicting none.", "caveats": ["By our own rule, a cell is partly crystallised if its cations' strongest Bragg peak is over half a perfect crystal's. Glassy ones have 0.15 to 0.4 of it, and some lie between.", "The hybrid's gaps of these glasses can miss those of real films by about 2 eV either way. Silica's is 9.9 eV against a measured 8.9 (Afanas'ev and Stesmans, 2000), and MgO's barriers on GaN are 2.3 eV for holes and 0.1 for electrons, against a measured 1.2 and 2.8 (Supardan and colleagues, 2019)."], "quench_ps": 13.8, "partly_crystallised": false, "density_g_cm3": 3.34, "optical_permittivity_zz": 3.082, "gap_ev": {"r2scan": 2.844, "hse06": 3.709, "dielectric_dependent_pbe0": 5.071, "dielectric_dependent_pbe0_with_vibrations": 5.055}, "cations": {"Al": {"anions_around": 4.125, "median_bond_angstrom": 1.81}, "Ba": {"anions_around": 6.6, "median_bond_angstrom": 2.769}}, "largest_force_left_ev_angstrom": 0.018, "structure_from_learned_potential": {"lattice_angstrom": [[11.516, 0.0, 0.0], [0.0, 11.516, 0.0], [0.0, 0.0, 11.516]], "sites_fractional": [["Ba", 0.2146, 0.002, 0.827], ["O", 0.1817, 0.4351, 0.731], ["Al", 0.5301, 0.6119, 0.1575], ["N", 0.3489, 0.2599, 0.1734], ["Al", 0.6016, 0.1869, 0.3796], ["O", 0.2679, 0.5726, 0.2881], ["O", 0.6996, 0.7921, 0.8717], ["Al", 0.0092, 0.2086, 0.9645], ["Al", 0.8457, 0.786, 0.5231], ["O", 0.8562, 0.1764, 0.4354], ["O", 0.04, 0.9394, 0.6646], ["O", 0.1074, 0.4262, 0.18], ["Al", 0.9197, 0.6199, 0.7019], ["Al", 0.7095, 0.7, 0.7425], ["O", 0.9842, 0.5949, 0.842], ["Al", 0.2506, 0.5915, 0.9451], ["O", 0.053, 0.9865, 0.4046], ["Al", 0.4918, 0.5197, 0.6754], ["O", 0.021, 0.8295, 0.8783], ["Al", 0.5048, 0.1252, 0.9306], ["O", 0.4531, 0.7932, 0.93], ["O", 0.8063, 0.5916, 0.2141], ["O", 0.7702, 0.559, 0.7121], ["Al", 0.5627, 0.4289, 0.2757], ["O", 0.4393, 0.4363, 0.373], ["O", 0.632, 0.1935, 0.5245], ["Al", 0.4217, 0.3477, 0.0633], ["Ba", 0.6759, 0.3401, 0.8219], ["N", 0.4107, 0.7064, 0.4295], ["N", 0.2954, 0.4351, 0.976], ["O", 0.9013, 0.6829, 0.0501], ["Al", 0.2933, 0.5101, 0.4334], ["Al", 0.5793, 0.7104, 0.919], ["O", 0.2397, 0.3573, 0.4097], ["O", 0.23, 0.8928, 0.4971], ["O", 0.3674, 0.5274, 0.5791], ["Al", 0.1102, 0.2839, 0.7321], ["Al", 0.9487, 0.088, 0.3667], ["O", 0.2669, 0.2451, 0.7755], ["N", 0.4513, 0.388, 0.7499], ["Al", 0.9515, 0.3995, 0.5965], ["O", 0.9985, 0.7766, 0.4887], ["Al", 0.2, 0.9607, 0.3437], ["Ba", 0.8907, 0.3906, 0.3025], ["N", 0.2846, 0.6392, 0.7964], ["O", 0.4046, 0.839, 0.666], ["Al", 0.1414, 0.5698, 0.2013], ["O", 0.7998, 0.9342, 0.057], ["Al", 0.081, 0.8994, 0.5289], ["O", 0.9893, 0.0954, 0.0933], ["Al", 0.0183, 0.7009, 0.9535], ["O", 0.3913, 0.1224, 0.6153], ["Al", 0.5118, 0.5885, 0.4368], ["Al", 0.5237, 0.94, 0.3004], ["O", 0.5356, 0.2617, 0.0013], ["O", 0.0158, 0.8419, 0.1496], ["O", 0.2154, 0.0501, 0.2103], ["N", 0.2242, 0.8212, 0.2699], ["O", 0.7937, 0.1814, 0.6888], ["Al", 0.7833, 0.5877, 0.0605], ["Al", 0.9388, 0.4506, 0.8841], ["O", 0.1496, 0.2184, 0.0481], ["O", 0.2339, 0.1161, 0.4281], ["O", 0.6391, 0.0476, 0.3225], ["O", 0.8511, 0.2064, 0.9339], ["Al", 0.4082, 0.7397, 0.7795], ["Al", 0.0452, 0.6349, 0.4589], ["O", 0.1821, 0.5911, 0.5125], ["N", 0.5507, 0.6501, 0.7683], ["N", 0.8095, 0.3852, 0.5243], ["Al", 0.1097, 0.1501, 0.1758], ["Al", 0.1447, 0.2403, 0.4414], ["O", 0.0681, 0.2887, 0.5693], ["Al", 0.1656, 0.3688, 0.0531], ["Al", 0.7539, 0.5284, 0.5547], ["Al", 0.7173, 0.6892, 0.3175], ["N", 0.9625, 0.5546, 0.5662], ["O", 0.6213, 0.0266, 0.9377], ["O", 0.6296, 0.827, 0.3078], ["O", 0.8632, 0.0157, 0.2634], ["Ba", 0.6156, 0.012, 0.651], ["O", 0.2552, 0.875, 0.0204], ["O", 0.0353, 0.3711, 0.9659], ["Al", 0.7753, 0.2339, 0.5479], ["Al", 0.3586, 0.3037, 0.3223], ["O", 0.3677, 0.0888, 0.9793], ["Al", 0.7389, 0.9347, 0.9227], ["Al", 0.376, 0.0939, 0.474], ["O", 0.5937, 0.531, 0.5549], ["N", 0.043, 0.162, 0.8134], ["O", 0.0278, 0.624, 0.2978], ["Al", 0.3074, 0.3922, 0.8185], ["O", 0.4202, 0.7164, 0.153], ["N", 0.8481, 0.7665, 0.6841], ["O", 0.7812, 0.9174, 0.4871], ["O", 0.9523, 0.3798, 0.7483], ["N", 0.5971, 0.583, 0.3009], ["O", 0.809, 0.4744, 0.9649], ["O", 0.5234, 0.1621, 0.7871], ["O", 0.4418, 0.9564, 0.4381], ["Al", 0.3986, 0.8579, 0.0689], ["Al", 0.1667, 0.814, 0.1247], ["Al", 0.9399, 0.8786, 0.76], ["Al", 0.929, 0.7142, 0.2052], ["N", 0.1482, 0.6549, 0.0544], ["O", 0.8359, 0.7927, 0.2955], ["O", 0.4481, 0.1935, 0.383], ["O", 0.646, 0.3039, 0.2877], ["N", 0.4499, 0.9718, 0.1678], ["O", 0.7623, 0.6624, 0.4683], ["O", 0.5027, 0.4606, 0.1347], ["Al", 0.2363, 0.5613, 0.6609], ["Al", 0.8864, 0.1357, 0.7976], ["O", 0.0508, 0.203, 0.3129], ["Ba", 0.7141, 0.1485, 0.1103], ["Al", 0.9243, 0.9617, 0.1305], ["Al", 0.3509, 0.0965, 0.1337], ["Al", 0.3338, 0.7161, 0.2915], ["Al", 0.4133, 0.2333, 0.713], ["Al", 0.7533, 0.9267, 0.337], ["Al", 0.3717, 0.833, 0.5164], ["O", 0.6337, 0.6406, 0.0444], ["O", 0.8376, 0.9844, 0.8124]]}, "structure_after_r2scan": {"lattice_angstrom": [[11.78, 0.107, 0.094], [0.107, 11.431, -0.099], [0.094, -0.099, 11.351]], "sites_fractional": [["Ba", 0.2166, 0.0034, 0.8207], ["O", 0.1818, 0.4385, 0.7331], ["Al", 0.5314, 0.6139, 0.1562], ["N", 0.3538, 0.2594, 0.1751], ["Al", 0.5994, 0.1885, 0.383], ["O", 0.2637, 0.5718, 0.2851], ["O", 0.6984, 0.795, 0.8712], ["Al", 0.0123, 0.2082, 0.9627], ["Al", 0.846, 0.7855, 0.5196], ["O", 0.8592, 0.1766, 0.4367], ["O", 0.0406, 0.9366, 0.6653], ["O", 0.1065, 0.4232, 0.1822], ["Al", 0.917, 0.6175, 0.6999], ["Al", 0.7101, 0.7015, 0.7408], ["O", 0.9783, 0.5934, 0.842], ["Al", 0.251, 0.5933, 0.9481], ["O", 0.0572, 0.989, 0.4035], ["Al", 0.4879, 0.518, 0.6766], ["O", 0.0184, 0.828, 0.8796], ["Al", 0.5068, 0.1225, 0.9313], ["O", 0.4549, 0.7983, 0.9299], ["O", 0.8061, 0.5912, 0.2163], ["O", 0.7696, 0.5595, 0.7108], ["Al", 0.5613, 0.4283, 0.2704], ["O", 0.4393, 0.4395, 0.3703], ["O", 0.6348, 0.1946, 0.5279], ["Al", 0.4194, 0.3489, 0.0626], ["Ba", 0.6714, 0.339, 0.8243], ["N", 0.4028, 0.7, 0.4262], ["N", 0.2932, 0.4352, 0.9781], ["O", 0.8989, 0.6841, 0.0522], ["Al", 0.2951, 0.5182, 0.4334], ["Al", 0.5802, 0.7157, 0.9194], ["O", 0.2433, 0.3603, 0.4128], ["O", 0.2297, 0.8937, 0.4976], ["O", 0.3666, 0.5285, 0.5811], ["Al", 0.1081, 0.2871, 0.7316], ["Al", 0.9524, 0.0889, 0.3659], ["O", 0.2659, 0.2457, 0.7745], ["N", 0.4489, 0.3854, 0.7505], ["Al", 0.9502, 0.3976, 0.594], ["O", 0.9975, 0.7778, 0.4871], ["Al", 0.2026, 0.964, 0.3418], ["Ba", 0.8922, 0.3916, 0.304], ["N", 0.2891, 0.6409, 0.7999], ["O", 0.4029, 0.8374, 0.6658], ["Al", 0.1391, 0.5679, 0.2015], ["O", 0.8028, 0.937, 0.0576], ["Al", 0.082, 0.898, 0.5262], ["O", 0.9922, 0.0957, 0.0946], ["Al", 0.0149, 0.6993, 0.9543], ["O", 0.3907, 0.1143, 0.619], ["Al", 0.5085, 0.5853, 0.435], ["Al", 0.5259, 0.9393, 0.2981], ["O", 0.5344, 0.2606, 0.0021], ["O", 0.0141, 0.8413, 0.1512], ["O", 0.2178, 0.0519, 0.2067], ["N", 0.2224, 0.8219, 0.2667], ["O", 0.795, 0.1832, 0.6918], ["Al", 0.7829, 0.5905, 0.0616], ["Al", 0.9371, 0.4486, 0.885], ["O", 0.1511, 0.2168, 0.0438], ["O", 0.2383, 0.1166, 0.4258], ["O", 0.6377, 0.0475, 0.3221], ["O", 0.8576, 0.2103, 0.9367], ["Al", 0.4098, 0.7405, 0.7817], ["Al", 0.0479, 0.6345, 0.4606], ["O", 0.1836, 0.5985, 0.5164], ["N", 0.5526, 0.6512, 0.7681], ["N", 0.8089, 0.3854, 0.5269], ["Al", 0.1119, 0.1499, 0.173], ["Al", 0.1489, 0.2431, 0.4384], ["O", 0.0696, 0.289, 0.5667], ["Al", 0.164, 0.3684, 0.0503], ["Al", 0.7434, 0.5259, 0.555], ["Al", 0.7161, 0.6875, 0.3194], ["N", 0.9676, 0.5513, 0.5638], ["O", 0.6271, 0.03, 0.9383], ["O", 0.6325, 0.827, 0.3059], ["O", 0.864, 0.0151, 0.2663], ["Ba", 0.6153, 0.0067, 0.6493], ["O", 0.2533, 0.8699, 0.0173], ["O", 0.0369, 0.3724, 0.9644], ["Al", 0.7751, 0.2336, 0.5494], ["Al", 0.3616, 0.3047, 0.3259], ["O", 0.3717, 0.0849, 0.9768], ["Al", 0.743, 0.9364, 0.9223], ["Al", 0.3762, 0.0917, 0.4745], ["O", 0.5888, 0.5273, 0.5537], ["N", 0.0448, 0.1609, 0.8092], ["O", 0.0265, 0.6239, 0.298], ["Al", 0.3053, 0.3924, 0.8167], ["O", 0.4172, 0.713, 0.1492], ["N", 0.848, 0.7662, 0.684], ["O", 0.7764, 0.9179, 0.4912], ["O", 0.9557, 0.3782, 0.7469], ["N", 0.5976, 0.5822, 0.2994], ["O", 0.8089, 0.4724, 0.9671], ["O", 0.5239, 0.1595, 0.7859], ["O", 0.4416, 0.9525, 0.4366], ["Al", 0.3928, 0.858, 0.0694], ["Al", 0.1628, 0.8128, 0.1223], ["Al", 0.9411, 0.8771, 0.7597], ["Al", 0.9285, 0.7141, 0.2086], ["N", 0.142, 0.6527, 0.0543], ["O", 0.8355, 0.7908, 0.3041], ["O", 0.4492, 0.1953, 0.3902], ["O", 0.6435, 0.3031, 0.2885], ["N", 0.4479, 0.9704, 0.1689], ["O", 0.7585, 0.6608, 0.4725], ["O", 0.5022, 0.4628, 0.1297], ["Al", 0.2366, 0.5644, 0.6639], ["Al", 0.8905, 0.1369, 0.7966], ["O", 0.0538, 0.204, 0.3134], ["Ba", 0.7162, 0.1534, 0.11], ["Al", 0.9252, 0.9629, 0.1295], ["Al", 0.353, 0.0971, 0.1336], ["Al", 0.3289, 0.7143, 0.287], ["Al", 0.413, 0.2294, 0.715], ["Al", 0.7529, 0.9285, 0.3387], ["Al", 0.3686, 0.8317, 0.5154], ["O", 0.6356, 0.6441, 0.0442], ["O", 0.8413, 0.9861, 0.8137]]}, "run_times": ["r²SCAN and HSE06 on the channel's crystal in our DFT code (8 atoms): 8 s on 16 vCPUs (Intel Xeon).", "melt and quench of the insulator on the channel with PET-MAD, 10 runs (295 atoms): 1,036 to 1,974 s each on 16 vCPUs (AMD EPYC, Intel Xeon).", "r²SCAN relaxation of the stack in our DFT code, 10 runs (391 atoms): 202 to 353 s each on 16 vCPUs (AMD EPYC, Intel Xeon).", "melt, quench and vibrations of the glass with PET-MAD, on its energy's gradient, 6 runs (123 atoms): 2,345 to 4,300 s each on 4 vCPUs (AMD EPYC, Intel Xeon).", "r²SCAN relaxation of the glass in our DFT code, 6 runs (123 atoms): 107 to 914 s each on 16 vCPUs (AMD EPYC, Intel Xeon).", "levels of the glass in our DFT code, once with HSE06 and twice with dielectric-dependent PBE0, 6 runs (123 atoms): 154 to 340 s each on 16 vCPUs (AMD EPYC, Intel Xeon)."]}